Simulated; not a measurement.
{"title": "On bare wurtzite ZnO(10-10), one Zn atom takes 2 acnac", "sort": "removal by an acid", "process": "A model of a step in thermal atomic layer etching. Materials and reagents are varied systematically, so this pair needn't be a known or workable etch.", "surface": "bare wurtzite ZnO(10-10). The reacting atom is one of the top Zn atoms, chosen for its low coordination. It starts with 3 O as neighbours.", "notation": "Each energy is that of its equation's right side less the left, so it's negative where energy is released. What isn't in square brackets is a gas. acnac is 4-iminopent-2-en-2-olate.", "series": [{"series": "On oxides, a metal atom takes 2 acnac", "what_changes": "the surface", "here": "bare wurtzite ZnO(10-10)"}, {"series": "On bare wurtzite ZnO(10-10), one Zn atom takes 2 of an anionic ligand", "what_changes": "the ligand", "here": "acnac"}, {"series": "On bare wurtzite ZnO(10-10), one Zn atom takes one acnac after another", "what_changes": "their number", "here": 2}, {"series": "On oxides, a metal atom takes as many acnac as its valence", "what_changes": "the surface", "here": "bare wurtzite ZnO(10-10)"}], "method": {"slab": "The slab was cut from the bulk crystal, with 4 bilayers, of which the lowest 2 are held. Its back is bare and relaxed. For this record DFT relaxed all but the 64 held atoms of the slab's 128 (Zn₆₄O₆₄), in a periodic cell of 12.23 by 12.23 Å at 116° (1.34 nm²) that is 30 Å high.", "dft": "Plane-wave PAW DFT in our DFT code, with a cutoff of 570 eV (around which the plane waves fade out), the Γ point alone, Gaussian smearing of 0.02 eV and a dipole correction. Each gas is one molecule in a box, at the same cutoff. Structures were converged on r²SCAN+rVV10's own forces, to 0.03 eV/Å unless a doubt says otherwise, by our optimiser, in which a learned potential only chooses the next point. Each energy is then a single point with a search for lower electronic states, magnetic ones included. The values in HSE06-D3(BJ), rev-vdW-DF2, RPBE and ωB97M-V are such single points on r²SCAN+rVV10's structures, and not those methods' own minima or saddles. RPBE has no dispersion term, so can put a state that dispersion binds, as it does a large adsorbed molecule, far too high.", "search": "Each changed surface was searched with the potential PET-MAD-S 1.6, learned from r²SCAN without spin, with D3(BJ) added, in 432 to 480 relaxations from random starts, short hot dynamics, ligands placed anew, hops of anions and hops of protons. Only forms in which every ligand is whole and bonded to the reacting atom, and no other metal atom has moved by over 1.6 Å, were counted. Those counts include a deeper search, from new starts and with more moves of anions, for the surface with 1 acnac on its Zn atom and 1 H on its O atoms, the surface with 2 acnac on its Zn atom and 2 H on its O atoms and the surface without its Zn atom and with 2 H in its place. The vacancy was also searched without the limit on moves, which gained 0.1 eV at most. Molecules' shapes and spins were searched with the learned potential OrbMol-v2. DFT relaxed the lowest one or few of each, and its own lowest is given. A lower form may exist.", "crystal": "The bulk crystal is ZnO in the space group P6_3mc, relaxed in r²SCAN+rVV10, with a 7×7×4 mesh of k-points."}, "known_errors": ["This sort missed our check against whether acetylacetone etches oxide powders continuously, a little or not at all, which tests only an order. Over 9 cases, the energy of an atom's whole removal from one flat face in r²SCAN+rVV10 put 7 of 20 like pairs (35%) in the measured order, where the mark was 75% and chance gives 50%. So these energies alone don't tell which oxides an acid etches. No other acid was tested. Split afterwards, 4 of 6 pairs of one valence were right, but only 3 of the other 14. The likely reason is that these energies lack the entropy of the gas that is used up, and so favour a metal that takes more ligands.", "A search with twice the effort and another seed led DFT to a form of one of the changed surfaces over 0.1 eV lower in 11 of 46 repeated cases (by up to 1.33 eV). Those repeats were made without any deeper search. On halides, slabs with 1.5 to 2.1 times the atoms changed 12 cases' energies by 0.076 eV on average (2.1% of their mean size), and by at most 0.22. VASP, on the same structures and where it found the same total moments, changed 26 cases' energies by 0.035 eV on average (1.3% of their mean size), and by at most 0.18. A finer k-mesh changed 24 cases' energies by 0.007 eV on average (0.2% of their mean size), and by at most 0.08.", "With two or more ligands on the atom, one search alone can miss a far lower form. ", "Molecules and crystals passed our check of the changes between like cases, against measured or tabulated enthalpies, which include the vibrations that these energies lack. r²SCAN+rVV10's mean errors, with their shares of the enthalpies' mean size, were 0.17 eV (5%) for 19 sublimations of halides, 0.10 eV (9%) for 13 gaseous dimers and adducts, 0.31 eV (33%) for 9 gas reactions that each exchange two to four F for Cl (half of it from InF₃ alone) and 0.33 eV (35%) for 4 reactions that form gaseous acetylacetonates. In the first two groups its values mostly lie above the enthalpies. On r²SCAN+rVV10's structures the four shares were 4, 8, 50 and 52% in HSE06-D3(BJ); 11, 10, 39 and 46% in rev-vdW-DF2; 43, 42, 41 and 53% in RPBE; 4, 5, 35 and 24% in ωB97M-V.", "Energies are electronic ones, extrapolated to no smearing, with no zero-point, thermal or entropy terms and no spin–orbit coupling. They hold for this slab and coverage, and the slab's size wasn't varied for this case.", "These are differences between minima. No barrier was calculated, nor any decomposition of the ligands, and each gas is the one written molecule, though some would condense or form larger ones."], "doubts": ["Some of these results are doubtful; see the notes after them."], "values": [{"quantity": "energy to take up the last ligand from its acid", "definition": "[the surface with 1 acnac on its Zn atom and 1 H on its O atoms] + Hacnac → [the surface with 2 acnac on its Zn atom and 2 H on its O atoms]", "eV": {"r²SCAN+rVV10": -2.0, "HSE06-D3(BJ)": -1.95, "rev-vdW-DF2": -1.63, "RPBE": 0.06, "ωB97M-V": -2.17}, "agreement": "The 4 methods with dispersion agree on the sign, and span 0.54 eV, or 27% of r²SCAN+rVV10's value. RPBE, without dispersion, has the opposite sign to r²SCAN+rVV10."}, {"quantity": "energy for the atom to leave with its ligands", "definition": "[the surface with 2 acnac on its Zn atom and 2 H on its O atoms] → [the surface without its Zn atom and with 2 H in its place] + Zn(acnac)₂", "eV": {"r²SCAN+rVV10": 3.43, "HSE06-D3(BJ)": 3.39, "rev-vdW-DF2": 2.79, "RPBE": 0.09, "ωB97M-V": 3.57}, "agreement": "The 4 methods with dispersion agree on the sign, and span 0.78 eV, or 23% of r²SCAN+rVV10's value. RPBE, without dispersion, has the same sign as r²SCAN+rVV10."}, {"quantity": "energy of the whole removal from this site", "definition": "[the starting surface] + 2 Hacnac → [the surface without its Zn atom and with 2 H in its place] + Zn(acnac)₂", "eV": {"r²SCAN+rVV10": -0.77, "HSE06-D3(BJ)": -0.68, "rev-vdW-DF2": -0.71, "RPBE": -0.76, "ωB97M-V": -0.84}, "agreement": "The 4 methods with dispersion agree on the sign, and span 0.16 eV, or 21% of r²SCAN+rVV10's value. RPBE, without dispersion, has the same sign as r²SCAN+rVV10."}, {"quantity": "energy of the whole removal from the bulk crystal", "definition": "[one Zn atom's share of the bulk crystal] + 2 Hacnac → Zn(acnac)₂ + H₂O", "eV": {"r²SCAN+rVV10": 0.48, "HSE06-D3(BJ)": 0.48, "rev-vdW-DF2": 0.39, "RPBE": 0.0, "ωB97M-V": 0.42}, "agreement": "The 4 methods with dispersion agree on the sign, and span 0.09 eV, or 19% of r²SCAN+rVV10's value."}], "notes": ["In the search for the surface with 2 acnac on its Zn atom and 2 H on its O atoms, the learned potential met a form 0.38 eV below its own lowest, in which a ligand was no longer bonded to the reacting atom, and which DFT didn't calculate. That form was passed over, so the state may be metastable.", "With 2 acnac, the Zn atom has moved 4.4 Å from its site, and is already partly removed."], "states": {"about": "All of these are r²SCAN+rVV10's, unless a key names another method. An atom's number is its place in the cell, and a bonded neighbour is any atom within about 1.3 times the sum of the covalent radii. A slab's gap and edges are those of the whole thin slab at its k-points, surface states and underside included, so they aren't the material's own. Where a molecule has no bound empty level, its LUMO is a state of its box. The dipole is the whole cell's, and is positive where its positive end is on top. Numbers differ from state to state. Positions are those of the reacting atom, its ligands and their bonded neighbours, or of the atoms around a vacancy, with the vacuum along +z.", "each": [{"state": "the starting surface", "formula": "Zn₆₄O₆₄", "bonded_neighbours_Å": {"Zn115": "O123 1.84, O107 1.91, O110 1.91"}, "bonds_that_tie_it_to_the_surface_Å": {"Zn115": [1.84, 1.91, 1.91]}, "bader_charges_e": {"Zn115": 1.25}, "gap_eV": {"r²SCAN+rVV10": 1.26, "HSE06-D3(BJ)": 2.55}, "band_edges_from_the_vacuum_eV": {"r²SCAN+rVV10": {"highest_filled": -5.91, "lowest_empty": -4.65}, "HSE06-D3(BJ)": {"highest_filled": -6.72, "lowest_empty": -4.17}}, "dipole_e_Å": -0.02, "positions_Å": "O107 -3.77 9.94 14.35; O110 -5.47 7.20 14.35; Zn115 -3.92 8.13 14.97; O123 -2.39 7.18 15.32"}, {"state": "the surface with 1 acnac on its Zn atom and 1 H on its O atoms", "formula": "Zn₆₄C₅H₉NO₆₅", "other_starts_relaxed_by_dft_lie_higher_by_eV": [0.0, 0.0, 0.05], "bonded_neighbours_Å": {"Zn115": "O123 1.90, O107 1.98, O129 1.98, O110 2.01", "H144": "O126 0.96"}, "bonds_that_tie_it_to_the_surface_Å": {"Zn115": [1.9, 1.98, 2.01]}, "ligands'_bonds_to_metal_atoms_Å": ["acnac: O129–Zn115 1.98, N135–Zn118 1.95"], "rise_from_its_starting_place_Å": 0.34, "bader_charges_e": {"Zn115": 1.31, "O129": -1.25, "N135": -1.26, "sum over the ligands": -0.63}, "gap_eV": {"r²SCAN+rVV10": 1.29, "HSE06-D3(BJ)": 2.23}, "dipole_e_Å": 0.48}, {"state": "the surface with 2 acnac on its Zn atom and 2 H on its O atoms", "formula": "Zn₆₄C₁₀H₁₈N₂O₆₆", "other_starts_relaxed_by_dft_lie_higher_by_eV": [0.05, 0.12, 0.43, 0.43, 0.43, 0.43], "bonded_neighbours_Å": {"Zn115": "N135 1.95, N151 1.96, O124 1.96, O145 2.18", "H144": "O107 0.97", "H160": "O123 0.97"}, "bonds_that_tie_it_to_the_surface_Å": {"Zn115": [1.96]}, "ligands'_bonds_to_metal_atoms_Å": ["acnac: O129–Zn115 2.33, O129–Zn116 2.05, N135–Zn115 1.95", "acnac: O145–Zn115 2.18, O145–Zn119 2.14, N151–Zn115 1.96"], "rise_from_its_starting_place_Å": 2.18, "bader_charges_e": {"Zn115": 1.31, "O129": -1.26, "N135": -1.28, "O145": -1.26, "N151": -1.28, "sum over the ligands": -1.17}, "gap_eV": {"r²SCAN+rVV10": 1.31, "HSE06-D3(BJ)": 2.61}, "band_edges_from_the_vacuum_eV": {"r²SCAN+rVV10": {"highest_filled": -4.53, "lowest_empty": -3.23}, "HSE06-D3(BJ)": {"highest_filled": -5.36, "lowest_empty": -2.75}}, "dipole_e_Å": 1.01, "positions_Å": "O107 -3.81 9.95 14.33; Zn114 0.42 5.52 15.33; Zn115 -0.42 9.68 17.15; Zn116 -2.36 10.95 15.22; Zn117 -0.59 13.61 15.26; Zn119 2.13 8.17 15.15; O123 -2.54 7.17 15.17; O124 -0.74 9.88 15.23; O129 -2.20 11.19 17.25; C130 -2.07 12.44 17.55; C131 -3.32 13.23 17.80; C132 -0.83 13.08 17.64; C133 0.45 12.44 17.87; C134 1.58 13.37 18.18; N135 0.63 11.15 17.88; H136 -3.46 13.30 18.89; H137 -3.23 14.24 17.39; H138 -4.18 12.74 17.35; H139 -0.87 14.13 17.93; H140 1.36 13.95 19.08; H141 2.51 12.82 18.34; H142 1.74 14.07 17.36; H143 1.60 10.92 18.09; H144 -4.11 9.09 14.68; O145 1.26 8.30 17.11; C146 1.20 7.08 17.52; C147 2.48 6.45 17.95; C148 0.00 6.34 17.57; C149 -1.31 6.92 17.76; C150 -2.42 5.95 18.03; N151 -1.53 8.20 17.79; H152 2.81 6.98 18.85; H153 2.37 5.39 18.17; H154 3.24 6.61 17.18; H155 0.10 5.33 17.95; H156 -2.18 5.34 18.90; H157 -3.36 6.47 18.20; H158 -2.56 5.28 17.18; H159 -2.51 8.41 17.95; H160 -3.47 7.44 15.03"}, {"state": "Hacnac", "formula": "C₅H₉NO", "bonded_neighbours_Å": {"H1": "N8 1.02"}, "bader_charges_e": {"H1": 0.51, "O2": -1.21, "N8": -1.28}}, {"state": "the surface without its Zn atom and with 2 H in its place", "formula": "Zn₆₃H₂O₆₄", "other_starts_relaxed_by_dft_lie_higher_by_eV": [0.09, 0.2], "bonded_neighbours_Å": {"H128": "O122 0.96", "H129": "O110 0.98", "O107": "Zn115 1.88, Zn104 1.93, Zn83 1.93", "O110": "H129 0.98, Zn117 1.96, Zn103 2.04, Zn86 2.06", "O122": "H128 0.96, Zn102 1.93, Zn99 1.94"}, "gap_eV": {"r²SCAN+rVV10": 1.29, "HSE06-D3(BJ)": 2.58}, "dipole_e_Å": 0.09, "positions_Å": "O107 -3.80 9.80 14.37; O110 -5.43 7.28 14.33; O122 -2.07 6.98 15.39; H128 -2.56 7.30 16.15; H129 -4.73 7.89 14.66"}, {"state": "Zn(acnac)₂", "formula": "ZnC₁₀H₁₆N₂O₂", "bonded_neighbours_Å": {"Zn1": "N23 1.94, N8 1.94, O2 1.96, O17 1.96"}, "bader_charges_e": {"Zn1": 1.31, "O2": -1.24, "N8": -1.28, "O17": -1.24, "N23": -1.28}, "homo_lumo_gap_eV": {"r²SCAN+rVV10": 3.55, "HSE06-D3(BJ)": 4.37}, "positions_Å": "Zn1 10.62 9.35 10.44; O2 8.96 8.30 10.36; C3 8.04 8.39 11.23; C4 6.83 7.54 10.96; C5 8.07 9.19 12.38; C6 9.10 10.05 12.79; C7 8.87 10.85 14.04; N8 10.23 10.21 12.13; H9 7.13 6.50 10.86; H10 6.07 7.62 11.74; H11 6.39 7.84 10.01; H12 7.20 9.14 13.02; H13 8.41 10.23 14.82; H14 9.79 11.27 14.43; H15 8.17 11.67 13.83; H16 10.84 10.89 12.57; O17 10.74 10.57 8.92; C18 11.64 10.49 8.02; C19 11.52 11.49 6.90; C20 12.68 9.57 7.99; C21 12.94 8.55 8.93; C22 14.11 7.64 8.64; N23 12.22 8.34 10.01; H24 11.51 12.50 7.33; H25 12.32 11.41 6.17; H26 10.55 11.35 6.40; H27 13.37 9.63 7.15; H28 14.95 8.19 8.24; H29 14.42 7.10 9.54; H30 13.82 6.90 7.89; H31 12.55 7.55 10.55"}, {"state": "H₂O", "formula": "H₂O", "bonded_neighbours_Å": {"H1": "O2 0.96"}, "bader_charges_e": {"H1": 0.57, "O2": -1.14}}]}, "notes_on_the_results": {"doubts": ["In the surface with 2 acnac on its Zn atom and 2 H on its O atoms the ligands come within 2.3 Å of their periodic images, so its energy is that of a crowded layer."]}, "run_times": ["r²SCAN+rVV10 relaxation in our DFT code, with the learned potential PET-MAD choosing the steps, 18 runs (128 to 160 atoms): 30 to 258 s each on 16 vCPUs (AMD EPYC, Intel Xeon).", "r²SCAN+rVV10 single point in our DFT code, with a search for lower electronic states, 18 runs (128 to 160 atoms): 63 to 296 s each on 16 vCPUs (AMD EPYC, Intel Xeon).", "search for low forms with the learned potential PET-MAD and D3(BJ), 6 runs (129 to 160 atoms): 1,564 to 4,534 s each on 16 vCPUs (AMD EPYC).", "search for low forms with the learned potential PET-MAD and D3(BJ), 3 runs (128 to 129 atoms): 1,437 to 2,413 s each on 32 vCPUs (AMD EPYC).", "rev-vdW-DF2 single point in our DFT code, with a search for lower electronic states, 5 runs (128 to 160 atoms): 40 to 100 s each on 16 vCPUs (AMD EPYC).", "RPBE single point in our DFT code, with a search for lower electronic states, 5 runs (128 to 160 atoms): 31 to 150 s each on 16 vCPUs (AMD EPYC, Intel Xeon).", "HSE06-D3(BJ) single point in our DFT code, with a search for lower electronic states, 3 runs (128 to 144 atoms): 13 to 21 s each on one H200.", "ωB97M-V single point in our DFT code, with a search for lower electronic states (128 atoms): 30 s on one H100.", "ωB97M-V single point in our DFT code, with a search for lower electronic states, 3 runs (129 to 144 atoms): 30 to 35 s each on one H200.", "HSE06-D3(BJ) single point in our DFT code, with a search for lower electronic states (160 atoms): 345 s on 16 vCPUs (AMD EPYC).", "ωB97M-V single point in our DFT code, with a search for lower electronic states (160 atoms): 1,165 s on 16 vCPUs (AMD EPYC).", "search for a molecule's low forms with the learned potential OrbMol-v2, 3 runs (3 to 31 atoms): 8 to 118 s each on 8 vCPUs (AMD EPYC, Intel Xeon).", "r²SCAN+rVV10 relaxation of a molecule in our DFT code, with the learned potential OrbMol-v2 choosing the steps, 3 runs (3 to 31 atoms): 14 to 92 s each on 16 vCPUs (AMD EPYC, Intel Xeon).", "r²SCAN+rVV10 single point of a molecule in our DFT code, with a search for lower electronic states, 2 runs (3 to 16 atoms): 32 to 53 s each on 8 vCPUs (AMD EPYC).", "rev-vdW-DF2 single point of a molecule in our DFT code, with a search for lower electronic states, 2 runs (3 to 16 atoms): 18 to 33 s each on 8 vCPUs (AMD EPYC).", "RPBE single point of a molecule in our DFT code, with a search for lower electronic states, 2 runs (3 to 16 atoms): 11 to 18 s each on 8 vCPUs (AMD EPYC).", "HSE06-D3(BJ) single point of a molecule in our DFT code, with a search for lower electronic states, 2 runs (16 to 31 atoms): 11 to 19 s each on one H200.", "ωB97M-V single point of a molecule in our DFT code, with a search for lower electronic states, 2 runs (16 to 31 atoms): 20 to 23 s each on one H200.", "HSE06-D3(BJ) single point in our DFT code, with a search for lower electronic states (129 atoms): 26 s on one H100.", "r²SCAN+rVV10 single point of a molecule in our DFT code, with a search for lower electronic states (31 atoms): 89 s on 16 vCPUs (AMD EPYC).", "rev-vdW-DF2 single point of a molecule in our DFT code, with a search for lower electronic states (31 atoms): 66 s on 16 vCPUs (AMD EPYC).", "RPBE single point of a molecule in our DFT code, with a search for lower electronic states (31 atoms): 47 s on 16 vCPUs (AMD EPYC).", "HSE06-D3(BJ) single point of a molecule in our DFT code, with a search for lower electronic states (3 atoms): 20 s on 8 vCPUs (AMD EPYC).", "ωB97M-V single point of a molecule in our DFT code, with a search for lower electronic states (3 atoms): 66 s on 8 vCPUs (AMD EPYC).", "r²SCAN+rVV10 single point of the bulk crystal in our DFT code, with a search for lower electronic states (4 atoms): 4 s on 16 vCPUs (AMD EPYC).", "rev-vdW-DF2 single point of the bulk crystal in our DFT code, with a search for lower electronic states (4 atoms): 4 s on 16 vCPUs (AMD EPYC).", "RPBE single point of the bulk crystal in our DFT code, with a search for lower electronic states (4 atoms): 4 s on 16 vCPUs (AMD EPYC).", "HSE06-D3(BJ) single point of the bulk crystal in our DFT code, with a search for lower electronic states (4 atoms): 14 s on one H200.", "ωB97M-V single point of the bulk crystal in our DFT code, with a search for lower electronic states (4 atoms): 14 s on one H100."]}